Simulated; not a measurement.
{"conductor": "MoSi2 (C11b)", "boundary": "(413) twin boundary", "disorientation_deg": 43, "series": ["The resistance of grain boundaries in MoSi2 (C11b): twins by 180° about the boundary's normal", "The resistance of the (413) twin boundary in C11b conductors"], "method": "Landauer transmission at zero bias between two semi-infinite perfect crystals, from plane-wave PAW DFT in our DFT code, in r²SCAN, PBEsol and LAK (the meta-GGA of Lebeda, Aschebrock and Kümmel), all on one structure. The junction's potential comes from a slab of 276 atoms, with about 25 Å or more of each crystal, k-points that span 57 Å or more, Fermi–Dirac occupations at 300 K and no search for lower electronic states. Each crystal's potential comes from a bulk run of its own. The plane waves fade out smoothly around 450 eV in r²SCAN, 300 eV in PBEsol and 570 eV in LAK. The conductance per area, G, is averaged over the electrons' energies at 300 K, with the atoms at rest, and is summed over 1,442 inequivalent k-points in r²SCAN, which the program refined. With G₁ and G₂ the perfect crystals' ballistic conductances, the specific resistance is 1/G − (1/G₁ + 1/G₂)/2, a formula that takes the arriving electrons' directions to be randomised. 1 fΩ m² is 10⁻¹⁵ Ω m². In r²SCAN, PBEsol and LAK we left out the program's second self-consistent run, at 300 K and on refined k-points.", "structure_found_by": "The clean boundary is flat, ordered and at 0 K. 3,606 trials on interatomic potentials, ranked by the learned potential PET-MAD, proposed its forms, at the crystal's own composition. r²SCAN relaxed the best in a periodic bicrystal, whose boundaries are about 12 Å apart, and this is the lowest that ended soundly, or the simplest that ties with it. It was then set between two perfect crystals at r²SCAN's lattice, which were held at the offset of that bicrystal's grains, and r²SCAN relaxed the 18 Å between them again, in a slab with about 7 Å or more of each.", "tests": "On 15 ordered grain boundaries in 11 conductors, 25 Å of each crystal in the slab changed the resistance by at most 0.5%. Relaxing a region about 10 Å thicker around each of those boundaries changed its resistance by at most 2%. As a second code, SIESTA with TBtrans repeated 200 of our smaller ordered boundaries in PBEsol, on the same structures and by the same formula. Of those, 95 had a guest, and 183 were drawn at random. It gave no result on 2 more. Our DFT code's whole resistance differed from SIESTA's by a median 1.3%, and by at most 20%.", "lab_check": "We found no usable measurement of the resistance of a boundary or fault in such a compound. On elemental metals' clean boundaries this method missed its lab check, as in earlier studies, since real polycrystals resisted up to several times as much.", "doubts": ["Some of these results are doubtful; see the notes after them."], "results": {"r²SCAN": {"specific_resistance_fOhm_m2": 32.0, "conductance_per_fOhm_m2": 0.02489, "perfect_crystal's_ballistic_conductance_per_fOhm_m2": 0.122, "percent_of_channels_reflected": 79.6, "program's_estimate_of_the_k_sum's_error_in_the_conductance_percent": 1.0}, "PBEsol": {"specific_resistance_fOhm_m2": 29.9, "conductance_per_fOhm_m2": 0.02673, "perfect_crystal's_ballistic_conductance_per_fOhm_m2": 0.134, "percent_of_channels_reflected": 80.0, "program's_estimate_of_the_k_sum's_error_in_the_conductance_percent": 0.8}, "LAK": {"specific_resistance_fOhm_m2": 35.5, "conductance_per_fOhm_m2": 0.0224, "perfect_crystal's_ballistic_conductance_per_fOhm_m2": 0.11, "percent_of_channels_reflected": 79.6, "program's_estimate_of_the_k_sum's_error_in_the_conductance_percent": 1.0}}, "range_across_methods_as_percent_of_their_mean": 17.2, "resistivity_that_one_such_boundary_across_a_line_every_10_nm_would_add_uOhm_cm": {"r²SCAN": 320, "PBEsol": 299, "LAK": 355}, "copper_calculated_likewise": {"boundary": "Σ5 (210)[001] symmetric tilt boundary", "specific_resistance_fOhm_m2": {"r²SCAN": 0.142, "PBEsol": 0.14, "LAK": 0.146}, "this_boundary's_over_that": {"r²SCAN": 230, "PBEsol": 210, "LAK": 240}}, "the_boundary": {"about": "In r²SCAN, for the clean boundary in the periodic bicrystal. A bond joins unlike atoms within 3.28 Å. An atom is disturbed if its neighbours lie, as a root mean square, over a tenth of the shortest bond from their places in either grain.", "lattice_constants_A": [3.202, 3.202, 7.818], "energy_J_m2": 2.188, "excess_volume_A3_per_A2": 0.2, "repeat's_area_A2": 53.8, "the_boundary's_plane_is": "no mirror or glide plane", "disturbed_atoms_per_nm2": 42.7, "net_bonds_missing_per_nm2": 13.0, "shortest_distances_A": {"bicrystal": {"Mo–Mo": 2.99, "Mo–Si": 2.46, "Si–Si": 2.34}, "bulk": {"Mo–Mo": 3.2, "Mo–Si": 2.6, "Si–Si": 2.58}}}, "its_electrons": {"method": "r²SCAN", "percent_reflected_at_0.15_eV_below_the_Fermi_level_at_it_and_0.15_eV_above": [86, 78, 80], "least_and_most_Bader_charge_e": {"between_the_crystals": {"Si": [-0.25, 0.03], "Mo": [0.05, 0.37]}, "in_the_lower_crystal": {"Mo": 0.16, "Si": -0.08}}}, "structure": {"repeat_in_the_plane_A": [[4.5174, 0.0, 0.0], [-1.156, 11.92, 0.0]], "lower_crystal": {"fills_the_heights_below_A": 2.953, "vectors_A": [[-4.5174, 0.0, 0.0], [1.156, -11.92, 0.0], [-1.1347, 2.9, 0.7442]], "atoms_A": [["Mo", 2.901, 6.519, 5.558], ["Si", 0.633, 5.44, 6.306], ["Si", -1.596, 4.379, 7.042]]}, "atoms_between_A": [["Si", 2.917, 1.798, 3.32], ["Mo", 0.631, 9.738, 3.324], ["Si", -0.501, 5.759, 3.325], ["Si", 1.782, 4.698, 4.064], ["Mo", 0.647, 0.722, 4.061], ["Si", 2.883, 8.661, 4.074], ["Si", 0.649, 7.596, 4.805], ["Mo", 4.026, 3.622, 4.804], ["Si", 1.742, 11.57, 4.827], ["Si", -0.481, 10.498, 5.55], ["Mo", 2.899, 6.515, 5.553], ["Si", 1.757, 2.543, 5.571], ["Si", 0.625, 5.428, 6.302], ["Mo", 1.768, 9.414, 6.289], ["Si", 4.043, 1.487, 6.309], ["Mo", 1.77, 0.405, 7.032], ["Si", 2.912, 4.373, 7.054], ["Si", -0.493, 8.345, 7.07], ["Si", 1.788, 7.255, 7.74], ["Si", 2.871, 11.241, 7.765], ["Mo", 0.634, 3.312, 7.771], ["Mo", -0.475, 6.198, 8.548], ["Si", 0.656, 10.178, 8.539], ["Si", 2.873, 2.244, 8.555], ["Mo", 2.947, 9.065, 9.242], ["Si", 1.745, 5.117, 9.3], ["Si", 0.555, 1.227, 9.335], ["Mo", 2.832, 0.069, 9.928], ["Si", 0.728, 7.981, 9.949], ["Si", 4.065, 3.947, 10.131], ["Si", -0.676, 11.013, 10.647], ["Si", 2.888, 6.927, 10.694], ["Mo", 1.753, 3.021, 10.717], ["Mo", 0.658, 5.988, 11.568], ["Si", -0.462, 8.837, 11.802], ["Si", 1.607, 0.819, 11.948], ["Si", 1.611, 10.359, 11.977], ["Si", 2.855, 4.74, 12.129], ["Mo", 3.842, 1.834, 12.513], ["Si", 2.549, 7.0, 13.265], ["Si", 1.529, 2.942, 13.267], ["Mo", -0.708, 10.889, 13.286], ["Si", 2.741, 0.033, 13.981], ["Mo", 0.349, 7.95, 14.009], ["Si", 3.921, 3.943, 14.047], ["Mo", 1.605, 5.06, 14.68], ["Si", 2.639, 9.071, 14.686], ["Si", 0.449, 1.1, 14.707], ["Si", 3.856, 6.149, 15.374], ["Si", 0.422, 10.095, 15.393], ["Mo", 2.724, 2.194, 15.455], ["Si", 1.557, 7.226, 16.175], ["Mo", 2.685, 11.208, 16.206], ["Si", 0.484, 3.244, 16.233], ["Si", 2.71, 4.339, 16.915], ["Mo", -0.7, 8.296, 16.93], ["Si", 1.603, 0.341, 16.94], ["Mo", 0.461, 5.398, 17.661], ["Si", 1.573, 9.38, 17.665], ["Si", 3.838, 1.413, 17.676], ["Si", -0.704, 10.43, 18.408], ["Mo", 1.593, 2.501, 18.421], ["Si", 2.723, 6.484, 18.409], ["Si", 0.433, 7.543, 19.147], ["Mo", 1.566, 11.518, 19.166], ["Si", 3.858, 3.58, 19.167], ["Si", 1.574, 4.645, 19.895], ["Mo", 2.702, 8.62, 19.905], ["Si", 0.475, 0.678, 19.911], ["Si", 2.71, 1.742, 20.648], ["Mo", 3.842, 5.72, 20.639], ["Si", 0.454, 9.697, 20.654]], "upper_crystal": {"fills_the_heights_above_A": 21.017, "vectors_A": [[4.5174, 0.0, 0.0], [-1.156, 11.92, 0.0], [1.1347, -2.9, 0.7442]], "atoms_A": [["Mo", 0.46, 5.401, 17.668], ["Si", 2.729, 6.48, 18.417], ["Si", 4.957, 7.541, 19.152]]}}, "notes_on_the_results": {"doubts": ["In r²SCAN, PBEsol and LAK: a crystal has few channels. ", "In the transmission's longer slab r²SCAN leaves a force of 0.14 eV/Å on a relaxed atom."]}, "run_times": ["r²SCAN relaxation between two leads, in our DFT code (126 atoms): 18 s on one H200.", "r²SCAN transmission in our DFT code (276 atoms): 522 s on one H100.", "PBEsol transmission in our DFT code (276 atoms): 1,030 s on one H100.", "LAK transmission in our DFT code (276 atoms): 664 s on one H100."]}